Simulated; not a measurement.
{"step": "WO2Cl2* + SiH3* → WO2Cl* + SiH3Cl*", "face": "W(110)", "about": "Part of a network of reactions for the thermal atomic layer deposition of W on itself. The slab was cut from the crystal at rev-vdW-DF2's lattice (a = 3.172 Å), and is 6.7 Å thick, with its lowest 50% of atoms held. In rev-vdW-DF2's tests of this slab with Cl, CO and an adatom, a finer k-mesh than the energies' moved an energy of adsorption by up to 0.04 eV (2.1%), a wider cell (where the site was the same) by 0.010 eV (0.5%), and more held layers by 0.02 eV (0.8%), where the percentages are of those energies' mean size.", "method": "Plane-wave PAW DFT in our DFT code. rev-vdW-DF2 made the structures and vibrations, from starts that learned potentials proposed, and r²SCAN+rVV10, optB88-vdW and RPBE are single points on those structures. optB88-vdW is close kin to rev-vdW-DF2, so their agreement shows little, and RPBE has no dispersion, so it binds large fragments too weakly. A star marks what is adsorbed. Each fragment is alone in its cell on a clean face, where a film that grows is crowded and rough. Energies are electronic, with no zero-point energy unless they say so. The slab is W64, with its lowest 32 atoms held, in a cell of 1.14 nm² by 25 Å, with a dipole correction. Its k-mesh is 3×3 for structures and 3×3 for energies, which are extrapolated from a Gaussian smearing of 0.2 eV. Each energy had a search for lower electronic states. rev-vdW-DF2's also tested for a magnet, and the other methods have spin only where it found one. Wavenumbers are with the slab held still, so by the reduced mass the stretch of a bond to one of its atoms is too low, by up to about half where that atom is much the lighter. Reactants and products are each at their lowest found, and apart, from runs that aren't among those timed here. For a metal complex that any cycle doses, a whole silane, H2, O2, O3 and N2O, that is only among the forms in which it lands from the gas. Atoms count as bonded within 1.22 times the sum of their covalent radii plus 0.1 Å, and hollows of different stacking aren't told apart.", "search": "The learned potential PET-MAD began 18 scans and 40 guesses with the bonds half made, and refined the lowest, which it also tried at 24 other places. Another learned potential climbed from 32 copies of the lowest tops. DFT tried 2 of the lowest paths, and a lower one may exist. Moves between sites and conformers are taken to be faster than the step. One calculator jumped between all these structures, which is the likely cause of any warning on its trajectory's energy.", "known_errors": ["Against 15 barriers of small molecules on Ru, Rh, Ir and NiAl, derived from measurements (three are those of functionals that match molecular beams, one of them RPBE), the mean absolute error was 0.41 eV (46% of the mean size) in rev-vdW-DF2, 0.50 (55%) in r²SCAN+rVV10, 0.35 (39%) in optB88-vdW and 0.16 (18%) in RPBE. On average rev-vdW-DF2 put the 7 from the gas 0.56 eV (77%) too low, the 5 splittings on the surface 0.29 eV (31%) too low and the 3 recombinations 0.28 eV (22%) too high. In rev-vdW-DF2, 29 differences between them of over 0.2 eV (0.87 on average) were 58% off, and 86% had the right sign. So rev-vdW-DF2 missed our pass mark (0.2 eV and 25%, with differences under 50% off and 85% right in sign). RPBE met it. Trends between faces are barely tested. No measured case had a halogen, a precursor or a large ligand, or was on Mo or a silicide.", "In all 26 whole reactions that were checked against tabulated enthalpies (of metal halides, carbonyls and RuO₄), all four methods put the way from the gaseous precursor to the film too far uphill, by a mean 1.6 to 1.9 eV a molecule (47% to 57% of the mean size). Their spread doesn't show this error, and how it's shared among the steps is unknown.", "A random 162 steps were searched again on PET-MAD alone, about three times as hard and from another seed. In rev-vdW-DF2 its top was over 0.1 eV lower (about 14% of a typical barrier) in 24, and that much higher in 11. Only 10 of the lower ones were converged saddles that lead to the products, and those were at most 0.5 eV lower.", "As a test of the program alone, VASP made r²SCAN+rVV10 single points on the same structures for 1099 steps of smaller fragments without spin. Its barriers differed from our DFT code's by a mean 0.004 eV (0.6% of their mean size), and by at most 0.03."], "outcome": "The top is a saddle that was converged on DFT's forces, with a negative curvature along its mode. DFT relaxations from its two sides gave the structures before and after it. Those could stop at 0.05 eV/Å, so either may be a shelf and no true minimum.", "top_above_the_reactants_eV": {"rev-vdW-DF2": 1.12, "r²SCAN+rVV10": 1.21, "optB88-vdW": 1.12, "RPBE": 0.94, "range": "0.27 eV, 25% of their mean size (0.09 eV without RPBE)"}, "reaction_energy_eV": {"rev-vdW-DF2": 0.14, "r²SCAN+rVV10": 0.08, "optB88-vdW": 0.2, "RPBE": -0.23, "range": "0.43 eV, 265% of their mean size (0.12 eV without RPBE)", "signs": "differ, but only by RPBE's"}, "rates": {"about": "By transition-state theory, at kT/h over the highest in free energy of the top and the two sides, with no tunnelling, diffusion or count of equivalent paths. Where two fragments meet, a constant is per site, and is to be multiplied by both coverages. The adsorbate's atoms vibrate harmonically on a rigid slab, with imaginary modes and those under 50 cm⁻¹ raised to that, which understates the entropy of what is loosely bound.", "°C": [200, 300, 400], "forward": {"rev-vdW-DF2_zero_point_change_to_the_top_eV": 0.0, "rev-vdW-DF2_prefactor_over_the_top_at_300_°C_per_s": "1.2e+13", "log10_rate_constant_per_s": {"rev-vdW-DF2": [1.1, 3.2, 4.7], "r²SCAN+rVV10": [0.1, 2.4, 4.0], "optB88-vdW": [1.1, 3.2, 4.7], "RPBE": [3.0, 4.8, 6.0], "range": [2.9, 2.4, 2.0], "range_without_RPBE": [1.0, 0.8, 0.7]}}, "backward": {"rev-vdW-DF2_zero_point_change_to_the_top_eV": 0.02, "rev-vdW-DF2_prefactor_over_the_top_at_300_°C_per_s": "4.7e+12", "log10_rate_constant_per_s": {"rev-vdW-DF2": [2.0, 3.9, 5.2], "r²SCAN+rVV10": [0.4, 2.6, 4.1], "optB88-vdW": [2.7, 4.5, 5.7], "RPBE": [0.1, 2.3, 3.8], "range": [2.6, 2.2, 1.9], "range_without_RPBE": [2.3, 1.9, 1.6]}}}, "in_rev-vdW-DF2": {"apart": {"WO2Cl2*": "W to 3 W; Cl to 1 W; Cl to 2 W; O to 1 W (×2)", "SiH3*": "Si to 3 W; H to 1 W (×2)", "WO2Cl*": "W to 4 W; O to 1 W; O to 3 W", "SiH3Cl*": "Si to 3 W; H to 1 W (×3)"}, "along_the_path": {"before": {"eV_against_the_top_on_the_structures_mesh": -0.38, "parting_W1–Cl2_Å": 2.29, "forming_Cl2–Si6_Å": 3.65, "bonded": "W to 3 W; Cl to 1 W; O to 1 W; O to 3 W; Si to 3 W; H to 1 W (×2)"}, "top": {"eV_against_the_top_on_the_structures_mesh": 0.0, "parting_W1–Cl2_Å": 3.03, "forming_Cl2–Si6_Å": 2.19, "bonded": "W to 4 W; O to 1 W; O to 3 W; Si to 4 W; H to 1 W (×2)"}, "after": {"eV_against_the_top_on_the_structures_mesh": -0.68, "parting_W1–Cl2_Å": 5.53, "forming_Cl2–Si6_Å": 2.06, "bonded": "W to 3 W; O to 1 W; O to 2 W; Si to 3 W; H to 1 W (×3)"}}, "at_the_top": {"bonds_to_the_slab_Å": {"W1–W(s)": [2.58, 2.73, 2.91, 3.12], "O4–W(s)": [2.02], "O5–W(s)": [2.1, 2.11, 2.25], "Si6–W(s)": [2.56, 2.58, 3.04, 3.05], "H7–W(s)": [1.82], "H9–W(s)": [1.83]}, "own_bonds_Å": {"W1–Cl3": 2.29, "W1–O4": 1.84, "W1–O5": 2.09, "Cl2–Si6": 2.19, "Si6–H7": 1.75, "Si6–H8": 1.49, "Si6–H9": 1.73}, "bader_charge_e": -1.96, "bader_charges_e": {"W1": 1.34, "Cl2": -0.69, "Cl3": -0.52, "O4": -0.99, "O5": -1.14, "Si6": 1.68, "H7": -0.5, "H8": -0.62, "H9": -0.51}, "work_function_eV": {"clean": 5.02, "with_it": 5.43}, "d_band_centre_of_the_bonded_atoms_when_clean_eV": 0.0, "largest_move_of_a_slab_atom_Å": 0.14, "wavenumbers_cm-1": "20i 48 52 71 87 104 132 148 160 217 274 280 358 383 397 412 452 467 476 688 696 711 988 1087 1570 1609 2114", "structure_Å": "W1 0.00 0.00 2.10; Cl2 -2.35 1.31 3.50; Cl3 1.26 0.51 3.95; O4 -1.07 -1.50 2.14; O5 -0.21 1.95 1.37; Si6 -3.69 2.31 2.09; H7 -4.69 0.90 1.88; H8 -4.57 2.95 3.11; H9 -2.62 3.66 1.89; W(s) -1.81 1.04 0.07; W(s) -0.93 -1.64 0.12; W(s) 1.02 1.00 -0.05; W(s) 1.81 -1.56 0.09; W(s) -0.02 3.58 0.07; W(s) -4.54 1.00 0.07; W(s) -5.52 3.60 0.01; W(s) -2.80 3.65 0.06"}}, "doubts": ["Some of these results are doubtful; see the notes after them."], "notes_on_the_results": {"doubts": ["WO2Cl2* has a pose 0.30 eV lower in rev-vdW-DF2 that counts as broken, though its W–Cl distance is only 3.27 Å, so its energy depends on where a bond is taken to end."]}, "run_times": ["a search for a fragment's poses with the learned potential PET-MAD (69 atoms): 701 s on 16 vCPUs (Intel Xeon).", "a search for a step's saddles with the learned potential PET-MAD (73 atoms): 2,168 s on 16 vCPUs (Intel Xeon).", "rev-vdW-DF2 search for a saddle and its ends in our DFT code, with the learned potential PET-MAD choosing the steps (73 atoms): 3,408 s on 16 vCPUs (Intel Xeon).", "rev-vdW-DF2 relaxation of a slab in our DFT code (64 atoms): 78 s on 16 vCPUs (Intel Xeon).", "rev-vdW-DF2 single point on a slab in our DFT code, with a search for lower electronic states, 3 runs (64 to 73 atoms): 122 to 966 s each on 16 vCPUs (AMD EPYC, Intel Xeon).", "r²SCAN+rVV10 single point on a slab in our DFT code, with a search for lower electronic states, 2 runs (64 to 73 atoms): 151 to 185 s each on 16 vCPUs (AMD EPYC).", "optB88-vdW single point on a slab in our DFT code, with a search for lower electronic states, 2 runs (64 to 73 atoms): 45 to 133 s each on 16 vCPUs (AMD EPYC, Intel Xeon).", "RPBE single point on a slab in our DFT code, with a search for lower electronic states, 2 runs (64 to 73 atoms): 29 to 46 s each on 16 vCPUs (AMD EPYC).", "searches for saddles and their ends with a learned potential, and not DFT (73 atoms): 23 s on one shared H100.", "rev-vdW-DF2 force constants of an adsorbate by finite differences in our DFT code, 2 runs (73 atoms): 869 to 907 s each on 16 vCPUs (AMD EPYC, Intel Xeon)."]}